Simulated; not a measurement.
{"molecule": "Si(OMe)2(OiPr)", "what": "The cross section and rate for the ionisation of isopropoxodimethoxosilicon by electrons, with its polarisability, in the gas", "formula": "C5H13O3Si", "ligands": {"OMe": "methoxo", "OiPr": "isopropoxo"}, "about": "Each species is calculated as one molecule in vacuum, in its lowest form found. Molecules are chosen to fill series, and some have never been made.", "series": ["The ions of Si(OiPr)X2, in the gas", "The ions of Si(OMe)2X, in the gas"], "method": {"structure": "The lowest form found of the neutral, a doublet, from starts that the learned potential OrbMol-v2 proposed. It was relaxed in ωB97X-D3(BJ), in PySCF.", "cross_section": "The binary-encounter-Bethe (BEB) model of Kim and Rudd (Phys. Rev. A 50, 3954), a formula with no fitted constant, on the binding and kinetic energies of Hartree–Fock orbitals from PySCF 2.15.1. Those are in def2-TZVP. The level with the largest share (97%) of the orbital that ωB97X-D3(BJ)'s ion lacks is moved to ωB97M-V's vertical ionisation energy, as is any that lies above that, and the others keep Hartree–Fock's energies, which are often too deep. The rates depend strongly on those levels, so they're rougher than the peak. It's the total over all the ions that a collision gives, but leaves out excitation followed by autoionisation. Orbitals of like energies are listed together. Atoms beyond Ne have that basis uncontracted, and SBKJC core potentials, after Huo and Kim (Chem. Phys. Lett. 319, 576). Ionisation from those cores is left out.", "on_G₀W₀'s_levels": "The same sum, on ωB97X-D3(BJ)'s orbitals in that basis, with their binding energies from PySCF's G₀W₀ (density-fitted, by analytic continuation), and with no level moved. Each estimates a band of the photoelectron spectrum, without spin–orbit coupling, though beyond about 20 eV a real band often breaks up into satellites. Levels that DFT puts deeper than 40 eV only keep DFT's energies, and are marked so. A level's make-up is Löwdin's, in the free atoms' orbitals. Each spin has levels of its own, which only roughly stand for the ion's multiplets.", "dipole_and_polarisability": "ωB97M-V without its VV10 term, in PySCF, with all electrons in x2c-TZVPPall and diffuse functions. The polarisability is the electronic part alone, from the dipole in small static fields."}, "checks_against_measurements": ["On 13 measured peak cross sections of main-group molecules (etchants, CO2 and halides of Si, Ga, Ge and Sn), BEB on Hartree–Fock's levels is off by a mean of 1.54 Å² (20.6%), and it misses the limits that were set beforehand (20% in values, 50% in their differences, and 85% of those with the right sign). Its mean signed error is -9.8%, and its largest is 3.71 Å². Its differences between related molecules are 38% off, and 10 of the 11 that are clearly not zero have the right sign. On those 13, BEB on G₀W₀'s levels is off by 22.7%, and misses the limits too. On 7 more (alcohols, oxides of nitrogen and C2H2), which are too few to judge, the two are off by 12.5% and 20.6%, or 16.1% and 19.5% with a rough value for SiMe4.", "The rates, and the cross sections away from the peak, aren't checked.", "On 240 measured photoelectron bands up to 20 eV, of 50 small closed-shell molecules with no metal (matched in order), G₀W₀ is off by a mean of 0.24 eV (1.6%) and at most 1.0 eV, which passes the limit of 3% that was set beforehand. On 58 measured first bands of closed shells, many with heavy atoms, G₀W₀ is off by a mean of 0.15 eV (1.3%) and at most 0.5 eV, which passes the limit of 3% that was set beforehand. Radicals' aren't checked.", "On 16 measured polarisabilities (of hydrides, halides, three metallocenes and OsO4), ωB97M-V is off by a mean of 0.31 Å³ (3.6%), which passes the limit of 6% that was set beforehand, as do its trends. It had no case like this one, so this counts as unchecked."], "vertical_ionisation_energy_eV": {"ωB97M-V": 7.4, "PBE0-D3(BJ)": 7.53, "r²SCAN-D4": 7.47, "B2GP-PLYP-D3(BJ)": 7.44, "CCSD(T)": 7.49}, "Hartree–Fock_orbitals_[binding_eV,kinetic_eV,electrons]": [[8.9, 32.3, 1, "moved to the ionisation energy"], [12.1, 51.7, 3], [12.4, 52.1, 1], [12.5, 41.4, 2], [12.8, 48.0, 3], [13.1, 47.5, 2], [13.6, 40.5, 1], [13.8, 34.8, 2], [14.5, 37.4, 3], [14.6, 27.7, 2], [15.0, 39.9, 1], [16.1, 39.8, 3], [16.3, 42.2, 1], [16.5, 34.0, 2], [16.9, 37.2, 5], [17.4, 37.2, 1], [17.9, 42.6, 2], [18.3, 39.8, 2], [19.4, 38.7, 1], [19.9, 38.0, 1], [21.8, 39.9, 2], [25.1, 40.7, 4], [25.4, 36.4, 2], [28.3, 39.7, 2], [36.3, 70.3, 4], [37.2, 65.6, 2], [306.2, 436.0, 10], [559.1, 794.4, 6]], "BEB_cross_section_Å²": {"8 eV": 0.0802, "10 eV": 0.355, "12 eV": 0.596, "15 eV": 1.86, "20 eV": 5.7, "30 eV": 12.3, "50 eV": 18.3, "70 eV": 20.0, "100 eV": 19.9, "200 eV": 16.3, "500 eV": 9.78, "1000 eV": 5.98}, "its_peak": {"eV": 82, "Å²": 20.2}, "BEB_rate_coefficient_for_Maxwellian_electrons_m³_per_s": {"kT = 2 eV": {"value": 4.8e-16, "with_the_methods'_highest_and_lowest_ionisation_energies": [4.5e-16, 4.8e-16]}, "kT = 3 eV": {"value": 3.3e-15, "with_the_methods'_highest_and_lowest_ionisation_energies": [3.2e-15, 3.3e-15]}, "kT = 5 eV": {"value": 2.1e-14, "with_the_methods'_highest_and_lowest_ionisation_energies": [2.1e-14, 2.1e-14]}, "kT = 10 eV": {"value": 1.2e-13, "with_the_methods'_highest_and_lowest_ionisation_energies": [1.2e-13, 1.2e-13]}}, "on_G₀W₀'s_levels": {"G₀W₀_levels_[binding_eV,kinetic_eV,electrons,make-up]": [[7.9, 35.4, 1, "31% O 2p, 30% Si 3p"], [10.8, 56.1, 3, "68% O 2p"], [11.1, 56.0, 1, "71% O 2p"], [11.5, 48.4, 3, "47% O 2p, 26% C 2p"], [11.7, 52.2, 2, "60% O 2p"], [11.9, 51.8, 1, "58% O 2p, 20% H 1s"], [12.1, 46.5, 1, "47% O 2p, 21% H 1s"], [12.5, 41.1, 1, "34% O 2p, 27% C 2p"], [12.9, 34.6, 2, "52% C 2p, 32% H 1s"], [13.5, 39.9, 2, "42% C 2p, 32% O 2p"], [13.8, 36.0, 2, "42% C 2p, 30% H 1s"], [13.9, 28.5, 2, "58% C 2p, 36% H 1s"], [14.8, 36.6, 2, "56% C 2p, 21% O 2p"], [15.2, 39.7, 2, "45% C 2p, 31% O 2p"], [15.5, 33.9, 4, "52% C 2p, 22% H 1s"], [15.7, 35.7, 4, "44% C 2p, 31% O 2p"], [16.4, 43.3, 2, "46% O 2p, 30% C 2p"], [16.8, 39.9, 2, "40% O 2p, 36% C 2p"], [17.9, 37.7, 2, "33% O 2p, 32% C 2p"], [19.7, 41.6, 2, "26% C 2s, 24% H 1s"], [22.5, 42.8, 3, "39% C 2s, 30% H 1s"], [22.6, 38.6, 3, "43% C 2s, 30% H 1s"], [24.7, 41.2, 2, "53% C 2s, 21% H 1s"], [30.8, 70.5, 4, "66% O 2s"], [31.5, 65.2, 2, "63% O 2s"], [280.2, 435.6, 10, "99% C 1s", "DFT's"], [522.8, 793.8, 6, "100% O 1s", "DFT's"]], "BEB_cross_section_Å²": {"8 eV": 0.0149, "10 eV": 0.24, "12 eV": 0.703, "15 eV": 2.63, "20 eV": 7.43, "30 eV": 14.8, "50 eV": 21.3, "70 eV": 22.9, "100 eV": 22.6, "200 eV": 18.2, "500 eV": 10.9, "1000 eV": 6.62}, "its_peak": {"eV": 78, "Å²": 23.0}, "BEB_rate_coefficient_for_Maxwellian_electrons_m³_per_s": {"kT = 2 eV": 5.1e-16, "kT = 3 eV": 4e-15, "kT = 5 eV": 2.7e-14, "kT = 10 eV": 1.5e-13}, "agreement": "Its first level, at 7.86 eV, is 6% above ωB97M-V's vertical ionisation energy. Its peak is 14% above that on Hartree–Fock's levels, and its rate at kT = 3 eV is 22% above theirs."}, "in_ωB97M-V": {"dipole_moment_D": 0.48, "mean_polarisability_Å³": 15.7}, "atoms_in_ωB97X-D3(BJ)_Å": "Si 0.000 0.000 0.000; C 1.154 2.428 0.340; O 0.972 1.251 -0.433; H 0.194 2.943 0.507; H 1.608 2.199 1.320; H 1.829 3.099 -0.210; C 0.944 -1.531 -2.025; O -0.153 -0.995 -1.298; H 1.554 -0.726 -2.469; H 1.590 -2.150 -1.380; H 0.545 -2.163 -2.832; C -3.484 -0.287 -0.599; C -2.633 -0.198 0.661; C -3.370 0.430 1.835; O -1.473 0.604 0.385; H -4.378 -0.905 -0.419; H -2.905 -0.733 -1.420; H -3.810 0.720 -0.906; H -2.306 -1.215 0.945; H -3.681 1.455 1.579; H -4.267 -0.156 2.089; H -2.718 0.477 2.721", "run_times": ["ωB97X-D3(BJ) relaxations of a neutral species, with its vibrations, and its single points in four functionals and with spin–orbit coupling, and its ions at that structure, its Hartree–Fock orbitals and its dipole in small fields, in PySCF (22 atoms): 1,486 s on 8 vCPUs (AMD EPYC).", "ωB97X-D3(BJ) single points of a neutral and its cation, with the neutral's Hartree–Fock orbitals and G0W0 levels, in PySCF (22 atoms): 202 s on 8 vCPUs (AMD EPYC)."]}